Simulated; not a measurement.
{"formula": "FeCr2Se4", "space_group": "C2/m", "property": "surface energy and band edges", "of": {"face": "(0 0 1)", "termination": "Se, with Cr at 0.33 Å beneath it as cut"}, "method": {"name": "r²SCAN on a slab, with HSE06 for the band edges that are marked so", "program": "dft", "known_error": "Magnets with a gap are untested, and on ten faces of other crystals ionisation energies were on average 0.8 eV too low in r²SCAN and 0.4 eV off in HSE06, and up to 1.7 and 1.1 too low."}, "notes": ["Those differ slightly, which adds to the error of any difference between the runs, and can by itself fail a check.", "The slab was started in the crystal's magnetic order, and no other was tried at the face.", "The band edges are the crystal's own, and leave out the face's states in the gap.", "The moments are sizes, for each element's outermost atoms, however deep those lie. Each is within a sphere whose radius is about 0.4 of its atom's shortest bond, so a change in that bond at the face changes the value by that alone.", "The cut breaks 8.1 Cr–Se (2.58 Å) bonds per nm², for the two new faces together.", "The slab's atoms weren't shaken in DFT, so any distortion that orders the orbitals at the face may have been missed. In our tests with a U on six faces whose ions have a choice of orbitals, shaking lowered two surface energies, by 12 and 23%.", "The slab is bare and stoichiometric. A learned potential (PET-OMat) chose its cut and starting positions, from which r²SCAN relaxed it, with its middle held. A reconstruction may have been missed.", "The remaining notes are on the crystal's structure and ground state.", "r²SCAN's large moments can open a gap in a chalcogenide or pnictide of Fe, Co or Ni that is really a metal, as FeSe is, though a real gap may also be over twice as wide.", "r²SCAN can choose the wrong magnetic order, or give one to a crystal that really has none."], "caution": "The crystal's structure or ground state is in some doubt; see the notes after the results.", "values": {"surface_energy_J_per_m2": 0.4, "ionisation_energy_eV": 5.35, "electron_affinity_eV": 4.91, "ionisation_energy_hse06_eV": 5.73, "electron_affinity_hse06_eV": 4.45, "gap_at_face_eV": 0.31, "filled_surface_states_above_valence_top_eV": 0.13, "tensile_surface_stress_averaged_over_directions_N_per_m": 1.0, "outer_atoms_move_out_from_slab_middle_A": {"Se": 0.01}, "moment_within_spheres_of_topmost_atoms_μB": {"Cr": 2.81, "Fe": 3.43}, "their_moment_within_spheres_in_the_crystal_μB": {"Cr": 2.86, "Fe": 3.4}}, "structure": {"cell": {"a": 13.468, "b": 3.65, "c": 6.29, "beta": 118.41}, "sites": [["Fe", "2a", 0, 0, 0], ["Cr", "4i", 0.2563, 0, 0.2374], ["Se", "4i", 0.1228, 0, 0.7909], ["Se", "4i", 0.3643, 0, 0.7028]], "relaxed_in": "r²SCAN", "starting_structure": "a calculated one from the Materials Project", "slab": {"atoms": 42, "thickness_A": 16.6, "surface_cell": {"a": 3.65, "b": 13.47, "gamma": 90.0}}}, "ground_state": {"method": "r²SCAN", "program": "dft", "energy_above_hull_meV_per_atom": 23, "magnetic_order": "antiferromagnetic"}, "notes_on_the_results": {"notes": ["The band edges in HSE06 rest on its gap for the crystal, of 1.28 eV. For the crystal, HSE06 was started in more than one way, since it can stay in whichever state of an open shell it begins with. The run that is given began from a filling of the orbitals that a search in PBEsol+U had found, with a U on the d or f orbitals in its semilocal first stage alone. It ends 1.0 meV per atom below the state that HSE06 reaches from r²SCAN's moments alone, on the same structure, though in another build of the DFT code. Its orbitals have less symmetry than the structure, which wasn't relaxed in that state. A distortion would probably widen the gap, and an edge may lie at only some of the k-points that the structure makes equivalent. Another state of the electrons lies only 1.0 meV per atom above this one in HSE06, and has a gap of about 1.4 eV, so the result hangs on a very small difference in energy.", "In HSE06 the crystal and the slab may have their open shells in different states, so its band edges are less sure. Unlike the crystal's, the slab's run in HSE06 was started only from its moments.", "The remaining notes are on the crystal's structure and ground state.", "Against the structure on which the magnetic orders were first compared, the lowest one's relaxation strains the crystal by up to 2.0% and shifts atoms by up to 0.06 Å."]}, "run_times": {"this_property": ["The learned potential PET-OMat, first guess at the structure, which DFT may not use (14 atoms): 11 s on 4 vCPUs (AMD EPYC).", "The learned potential PET-OMat, screening and relaxations of candidate slabs, 3 runs (at most 96 atoms): from 55 s (1 face) to 3.4 min (16 faces) on 16 vCPUs, summing to 5.3 min.", "r²SCAN relaxation in a fixed cell, 11 runs (spin-polarised, cell with vacuum): from 35 s (28 atoms, 14 k-points, 5 steps) to 8.0 min (70 atoms, 8 k-points, 5 steps) on 16 vCPUs, summing to 26 min.", "r²SCAN single point, 20 runs (spin-polarised): from 17 s (14 atoms, 150 k-points) to 10 min (70 atoms, 15 k-points, cell with vacuum) on 16 vCPUs (AMD EPYC), summing to 40 min.", "r²SCAN single point with band energies, 6 runs (spin-polarised): from 14 s (14 atoms, 100 k-points, bands at 1 k-point) to 13 min (70 atoms, 15 k-points, bands at 17 k-points, cell with vacuum) on 16 vCPUs (AMD EPYC), summing to 32 min.", "r²SCAN single point with band energies (14 atoms, 36 k-points, bands at 1 k-point, spin-polarised): 18 s on 4 vCPUs (AMD EPYC).", "HSE06 single point with band energies (14 atoms, 36 k-points, bands at 7 k-points, spin-polarised): 87 s on 16 vCPUs (AMD EPYC).", "PBEsol+U single point (14 atoms, 15 k-points, spin-polarised): 15 s on 4 vCPUs (Intel Xeon).", "PBEsol+U single point (14 atoms, 15 k-points, spin-polarised): 49 s on 16 vCPUs (Intel Xeon).", "PBEsol+U search for the lowest filling of the orbitals (14 atoms, 15 k-points, spin-polarised, light settings): 14 min on 4 vCPUs (Intel Xeon).", "HSE06 single point with band energies, 2 runs (14 atoms, 36 k-points, spin-polarised): 12 min (bands at 2 k-points) and 26 min (bands at 7 k-points) on 16 vCPUs (Intel Xeon).", "HSE06 single point (28 atoms, 10 k-points, spin-polarised, cell with vacuum): 79 min on 16 vCPUs (AMD EPYC).", "HSE06 single point (42 atoms, 6 k-points, spin-polarised, cell with vacuum): 2.8 h on 32 vCPUs (AMD EPYC).", "HSE06 single point, unfinished (28 atoms, 12 k-points, spin-polarised, cell with vacuum): 5.0 h on 16 vCPUs (AMD EPYC).", "HSE06 single point, unfinished (42 atoms, 6 k-points, spin-polarised, cell with vacuum): 5.0 h on 32 vCPUs (AMD EPYC).", "HSE06 single point, with its SCF unconverged, 4 runs (6 k-points, spin-polarised, cell with vacuum): from 8.8 min (42 atoms) to 36 min (56 atoms) on 32 vCPUs (AMD EPYC), summing to 89 min.", "Together these used 439 vCPU-hours.", "These runs were for 5 cuts of its faces together."]}}